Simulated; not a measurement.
{"series": "HCO* → CH* + O* on δ-Ni₂Si(100)", "what_changes": "the layer that covers the face", "about": "These values are gathered from the members' own records, and the series may have further members that aren't given here. A pair of members is compared in the methods that have both. The methods disagree on it if two put it in opposite orders, each by more than any stated margin, and it's otherwise too close to tell if one is within that margin. Signs are counted likewise. A percentage is null where the mean size is within the margin. Agreement between methods doesn't show that they're right.", "quantities": [{"quantity": "the top above the reactants, in eV", "methods_and_checks": ["Plane-wave PAW DFT. rev-vdW-DF2 made the structures and vibrations, from starts that learned potentials proposed, and r²SCAN+rVV10, optB88-vdW and RPBE are single points on those structures. optB88-vdW is close kin to rev-vdW-DF2, so their agreement shows little. RPBE has no dispersion, so it binds large fragments too weakly, to the slab and to each other. A star marks what is adsorbed. Energies are electronic, with no zero-point energy unless they say so. PET-MAD ran with D3 dispersion. A covered cell keeps its whole layer, and no barrier to getting through that is counted. Against 15 barriers of small molecules on Ru, Rh, Ir and NiAl, derived from measurements (three are those of functionals that match molecular beams, one of them RPBE), the mean absolute error was 0.41 eV (46% of the mean size) in rev-vdW-DF2, 0.50 (55%) in r²SCAN+rVV10, 0.35 (39%) in optB88-vdW and 0.16 (18%) in RPBE. On average rev-vdW-DF2 put the 7 from the gas 0.56 eV (77%) too low, the 5 splittings on the surface 0.29 eV (31%) too low and the 3 recombinations 0.28 eV (22%) too high. In rev-vdW-DF2, 29 differences between them of over 0.2 eV (0.87 on average) were 58% off, and 86% had the right sign. So rev-vdW-DF2 missed our pass mark (0.2 eV and 25%, with differences under 50% off and 85% right in sign). RPBE met it. Trends between faces are barely tested. No measured case had a halogen, a precursor or a large ligand, or was on Mo or a silicide. That check is of clean faces. Among spectators only two values were checked, water's binding among O on Ru and CO's barrier to burning among O on Rh (with 0.44 of a layer, against the measured 0.5), and the mean absolute error was 0.18 eV (20% of the mean size) in rev-vdW-DF2, 0.33 (37%) in r²SCAN+rVV10, 0.18 (21%) in optB88-vdW and 0.27 (30%) in RPBE. These are too few for a pass."], "members": [{"member": "none", "rev-vdW-DF2": 1.04, "r²SCAN+rVV10": 1.0, "optB88-vdW": 1.07, "RPBE": 1.2}, {"member": "Si*, 16 in the cell, or 15.3 a nm²", "rev-vdW-DF2": 0.63, "r²SCAN+rVV10": 0.67, "optB88-vdW": 0.6, "RPBE": 0.67}], "agreement": {"margin": 0.05, "all methods but RPBE": {"on_each_member's_sign": {"agree": 2, "disagree": 0}, "on_each_pair's_order": {"agree": 1, "disagree": 0}}, "all methods": {"on_each_member's_sign": {"agree": 2, "disagree": 0}, "on_each_pair's_order": {"agree": 1, "disagree": 0}}, "r²SCAN+rVV10 against rev-vdW-DF2": {"on_each_member's_sign": {"agree": 2, "disagree": 0}, "on_each_pair's_order": {"agree": 1, "disagree": 0}, "mean_difference": 0.0, "mean_absolute_difference_as_percent_of_the_mean_size": 4.8, "mean_absolute_difference_in_changes_between_members_as_percent_of_their_mean_size": 19.5}, "optB88-vdW against rev-vdW-DF2": {"on_each_member's_sign": {"agree": 2, "disagree": 0}, "on_each_pair's_order": {"agree": 1, "disagree": 0}, "mean_difference": 0.0, "mean_absolute_difference_as_percent_of_the_mean_size": 3.6, "mean_absolute_difference_in_changes_between_members_as_percent_of_their_mean_size": 14.6}, "RPBE against rev-vdW-DF2": {"on_each_member's_sign": {"agree": 2, "disagree": 0}, "on_each_pair's_order": {"agree": 1, "disagree": 0}, "mean_difference": 0.1, "mean_absolute_difference_as_percent_of_the_mean_size": 12.0, "mean_absolute_difference_in_changes_between_members_as_percent_of_their_mean_size": 29.3}}}]}